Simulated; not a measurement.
{"formula": "V6O13", "space_group": "C2/m", "property": "lattice thermal conductivity", "of": {"temperature_K": 300}, "method": {"name": "harmonic phonons by finite displacements in r²SCAN+U", "program": "Our DFT code for the forces and phonopy 4.13 for the interpolation, with our own scripts for the force constants and sums", "known_error": "In our tests of r²SCAN, 11 of 136 crystals with a measured structure had an imaginary mode, and in 7 crystals whose lowest mode was at 20i to 73i cm⁻¹, VASP's lay within 9 cm⁻¹ of it."}, "notes": ["The electrons are smeared by 0.15 eV, which weakens any anomaly that comes from the Fermi surface.", "r²SCAN can invent an imaginary mode in a magnetic metal: in our test it gave a stable ferromagnet (hcp Co) a large one, in two programs.", "The k-points can move a metal's low modes far: in our tests a denser mesh raised one by half in one metal, and made a large imaginary one real in another.", "The spectrum is that of this magnetic state, and weak moments that the real metal lacks could hide an instability.", "Wavevectors q are in the reciprocal axes of the conventional cell.", "The remaining notes are on the crystal's structure and ground state.", "r²SCAN+U can choose the wrong magnetic order, or give one to a crystal that really has none.", "A U can give moments to a compound with one d electron that really has none, as it does the metal SrVO₃, and VO₂, whose ions really pair."], "caution": "Some of these results are doubtful; see the notes after them.", "values": {"conductivity_W_per_m_K": null}, "structure": {"cell": {"a": 11.919, "b": 3.662, "c": 10.144, "beta": 100.83}, "sites": [["V", "4i", 0.0868, 0, 0.6385], ["V", "4i", 0.1474, 0, 0.0019], ["V", "4i", 0.2125, 0, 0.364], ["O", "2a", 0, 0, 0], ["O", "4i", 0.0607, 0, 0.4069], ["O", "4i", 0.1135, 0, 0.8033], ["O", "4i", 0.1772, 0, 0.1987], ["O", "4i", 0.2482, 0, 0.591], ["O", "4i", 0.3196, 0, 0.9991], ["O", "4i", 0.3806, 0, 0.3852]], "relaxed_in": "r²SCAN+U (U = 1 eV on V)", "starting_structure": "a measured one from the Crystallography Open Database"}, "ground_state": {"method": "r²SCAN+U", "program": "our DFT code", "energy_above_hull_meV_per_atom": 0, "magnetic_order": "ferromagnetic", "kind_of_order_is_decided_in_this_method": false}, "notes_on_the_results": {"notes": ["No conductivity was calculated, since the Boltzmann equation needs every phonon to be real.", "The imaginary modes weren't calculated again with more k-points, although too few can make one where the bands are steep.", "There are imaginary modes at 6 of the 6 wavevectors that were calculated. The lowest calculated mode is 655i cm⁻¹ at q = (1/2, 1/2, 1/2). It has 82% of its kinetic energy on O and 18% on V. O moves furthest. So the crystal, as calculated, would distort at 0 K.", "With a Hubbard U, so large an imaginary mode probably means that the electrons' calculated state is itself unstable, or nearly so, to an order of charges or orbitals that its cell or symmetry leaves out. It then doesn't show that the real crystal distorts. So none of its frequencies counts as a value.", "The remaining notes are on the crystal's structure and ground state.", "The magnetic order is undecided, since the lowest states are too close to rank with confidence.", "The crystal comes out as a metal with its U, which suits insulators: a U favours moments, and an order of charges or orbitals that would open a gap can be missed."]}, "run_times": {"this_property": ["Our DFT code, r²SCAN+U single point, 161 runs (spin-polarised): from 21 s (19 atoms, 240 k-points) to 3.2 min (38 atoms, 120 k-points) on 16 vCPUs, summing to 5.3 h.", "phonopy, phonon spectrum and thermal properties from given force constants (19 atoms): 3 s on 4 vCPUs (AMD EPYC).", "phonopy, phonon density of states from given force constants (19 atoms): 2 s on 4 vCPUs (AMD EPYC).", "Together these used 85 vCPU-hours."]}}